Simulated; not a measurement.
{"property": "capture of carriers at a defect's level", "host": "monoclinic HfO₂", "formula": "HfO2", "space_group": "P2_1/c", "defect": "F on a site of O next to an interstitial N", "symbol": "F_O–N_i", "level": "(+3/+2)", "lies_on": "site 2 of O's 2 kinds (3 Hf at a mean 2.08 Å in the crystal)", "series": ["Capture at the levels of F_O–N_i in monoclinic HfO₂", "Capture at the (+3/+2) level of F_O in monoclinic HfO₂, alone and with a neighbouring defect", "Capture at the (+3/+2) level of N_i in monoclinic HfO₂, alone and with a neighbouring defect"], "method": "Every value is calculated by DFT, and not measured, in our plane-wave PAW DFT code. Each is under its method's name: the screened hybrid HSE06; DD-r²SCAN, which is r²SCAN with a share of 1/ε∞ = 0.22 of unscreened exact exchange; the middle-range hybrid HISS; or plain r²SCAN, whose gap is too narrow. The cell has 144 sites, on r²SCAN's lattice, with one mean-value k-point and smooth cutoffs centred on 510 eV (HSE06 and HISS) and 570 eV (DD-r²SCAN and r²SCAN). Each charge's start came from a search of many sites, shapes and spins in r²SCAN and HSE06, on an earlier build. HSE06 relaxed those starts. To find two states that a downhill path joins, one charge's structure is then given the other charge and relaxed. Each method relaxed both states at those spins, and followed each along the line through the minima, with closed shells kept unpolarised. Lower electronic states were searched for at both minima's structures, and not at the other points. The points take a looser SCF tolerance than the default, which moved a test's energy by under 0.2 meV. Where the carrier leaves its orbital on the defect, the difference of the two curves is extended as a straight line. Levels have Kumagai and Oba's correction (Phys. Rev. B 89, 195205), and count from that method's own band edges. The ions beyond the cell are added, as a second vibration that a point charge displaces, to the relaxation energies, Huang–Rhys factors, light, barriers and cross-sections. Cross-sections follow Alkauskas, Yan and Van de Walle (Phys. Rev. B 90, 075202), on each method's anharmonic curves. All take HSE06's electron–phonon coupling with the bands within 26 meV of the edge, uncorrected for the cell's charge, and a point charge's Sommerfeld factor at HSE06's harmonic mean mass. That analysis is by our own code. There is no spin–orbit coupling, dispersion term, vibrational entropy or narrowing of the gap by vibrations.", "lab_check": {"result": "This kind missed most of the marks that were set before it was compared with measurements. Only its levels passed. The figures are HSE06's, mostly for Si, Ge and GaN, and no gate oxide or silicon nitride was checked.", "levels": "Passed in HSE06 and DD-r²SCAN, and missed in the other two. 55 of 57 were found, and missed by 0.13 eV on average (10% of the gap), and by up to 0.67. DD-r²SCAN's missed by 0.13, HISS's by 0.18 and r²SCAN's by 0.28. Differences within a host missed by 0.14 eV, which is 90% of their mean size, though those over 0.2 eV had the right sign in 93% of pairs. The only three in oxides (Ga₂O₃ and ZnO) were all about 0.4 eV too shallow (34 to 71% of their depth). HSE06's gaps of GaN and AlN are 8% too narrow, and the other hybrids' 5 to 16% too wide. Oxides' gaps may be further off.", "relaxation_energies": "Missed. 20 were too large by 0.17 eV on average (53% of the measured mean), as an offset and not a factor, and the other hybrids' were larger still. In GaN about 0.07 eV of that comes from how the measured ones are defined. Changes within a host were good to 28%, and those over 0.1 eV had the right sign in 96% of pairs. Ten phonon energies were 37% too low, largely as they leave out the ions beyond the cell.", "light": "Missed. All 16 energies were too low, by 0.45 eV on average (17%; DD-r²SCAN's missed by 12% and HISS's by 11%) and by up to 1.3 in ZnO, though changes over 0.2 eV within a host all had the right sign. Ten widths in GaN were within 11% on average, but their order was unreliable.", "cross_sections": "Missed badly. 30 of 44 got a value. The 16 that release under three times their relaxation energy were off by a median factor of 10, and by up to 10⁵. The other 14 were off by a median factor of about 6,000, and by up to 10¹⁰ or more, nearly all too low, as were all 7 at attractive centres.", "barriers": "Missed. The cross-sections' own had a value for only 11, which missed by 0.02 eV on average, or as much as their size. Of the 16 classical barriers on the curves, 8 were under 0.1 eV, and the rest were 0.12 to 2.3 eV. So a high barrier or a small cross-section here doesn't show that the real capture is slow."}, "known_error": "A random sample, of 69 levels of 25 defects, was repeated in HSE06 in a cell about twice as large, at one k-point. In gaps over 2 eV the levels moved by 0.3% of the gap on average, the relaxation energies by 1.5% of their mean and the barriers by 5% of theirs. In narrower gaps those were 1.3%, 7% and 27%, the last mostly in a few cases. Cross-sections typically moved under twofold, but at worst by over 10⁵ (in Ge). By the later, fuller set of those repeats, about one in nine distances between the minima, and one in seven Huang–Rhys factors, moved by 10% or more. Searching 26 crossings in all coordinates changed their barriers by about 20% of their mean, and lowered 5 by over 0.1 eV. In a small cell, VASP's HSE06 repeated 172 sums of the two relaxation energies to 0.3% of their mean in the wider gaps, and to 0.5% in the narrower. In one more it ended in another electronic state, and was 55% higher. A barrier that rests on an extended curve is rough. Searching 61 defects again, with three times the random moves, found a lower state at 7 of their 183 stable charges (4%).", "definitions": "Q is the mass-weighted distance along the straight line from the higher charge's minimum (x = 0) to the lower's (x = 1). A charge's relaxation energy is its energy at the other's structure above its own minimum. Its phonon energy is from the cell's curvature along Q about that minimum, and its Huang–Rhys factor counts the phonons in its relaxation. A barrier on the curves is the least classical energy at which the two states meet, with the carrier at its band's edge. Tunnelling or a crossing off the line can make a real activation energy far lower, and a repulsive centre's field adds to it. Marcus's is (released − λ)²/4λ, for the mean relaxation energy λ, where the two are within twofold. A capture is inverted if it releases more than the final charge's relaxation energy. Light's energies are vertical ones, between the level and that band's edge. They're given where they lie in the gap and both charges keep the carrier on the defect, and don't show that it glows. A width is at half height, for a Gaussian. It takes one vibration along the line for all those in the cell, and so is narrower than they would give wherever soft and stiff ones both take part. A cross-section is for direct capture by many phonons alone, into one final structure, and is the coefficient over √(3kT/m), with the density-of-states mass. It leaves out capture through excited or hydrogen-like states, other vibrations, Auger capture and light, so a real one can be far larger. The carrier is taken to be in its band, though many oxides trap holes by themselves. A host's atom between the sites, with an empty site beside it, has sometimes just swung aside by about 1 Å, with its bonds whole. A small v is a vacancy.", "notes_with_values_in_HSE06_unless_they_name_another_method": ["In this host HSE06 traps a hole with no defect, about 0.11 eV from its band's edge. So a defect binds one only by as much as its level is deeper than that."], "band_gap_eV": {"HSE06": 5.72, "DD-r²SCAN": 6.58, "HISS": 6.58, "r²SCAN": 4.59}, "level_above_valence_band_eV": {"HSE06": 1.88, "DD-r²SCAN": 2.35, "HISS": 2.49, "r²SCAN": 1.05}, "distance_between_the_minima_u½Å": {"HSE06": 3.55, "DD-r²SCAN": 3.54, "HISS": 3.58, "r²SCAN": 3.47}, "longest_move_of_an_atom_Å": {"HSE06": 0.41, "DD-r²SCAN": 0.41, "HISS": 0.41, "r²SCAN": 0.41}, "part_of_each_relaxation_energy_from_ions_beyond_the_cell_eV": 0.28, "states": [{"charge": 3, "net_spin_μB": 1, "structure_in_HSE06": "One F lies on a 3-fold site of O, with 3 Hf at 2.14 to 2.31 Å, 1 N at 2.49 Å and 5 O at 2.50 to 2.72 Å. One N lies between the sites, with 2 O at 1.34 to 1.35 Å and 3 Hf at 2.42 to 2.94 Å. Those two atoms are 2.49 Å apart.", "relaxation_is_a_rough_one_from_an_extended_curve_in": "r²SCAN", "relaxation_energy_eV": {"HSE06": 1.84, "DD-r²SCAN": 1.94, "HISS": 2.03, "r²SCAN": 1.7}, "phonon_energy_meV": {"HSE06": 30, "DD-r²SCAN": 31, "HISS": 32, "r²SCAN": 29}, "Huang_Rhys_factor": {"HSE06": 55.0, "DD-r²SCAN": 57.0, "HISS": 58.0, "r²SCAN": 51.0}}, {"charge": 2, "net_spin_μB": 0, "structure_in_HSE06": "One F lies on a 3-fold site of O, with 3 Hf at 2.14 to 2.30 Å, 1 N at 2.47 Å and 4 O at 2.50 to 2.63 Å. One N lies between the sites, with 2 O at 1.43 to 1.48 Å and 2 Hf at 2.17 to 2.49 Å. Those two atoms are 2.47 Å apart.", "relaxation_energy_eV": {"HSE06": 2.05, "DD-r²SCAN": 2.1, "HISS": 2.11, "r²SCAN": 1.99}, "phonon_energy_meV": {"HSE06": 47, "DD-r²SCAN": 48, "HISS": 49, "r²SCAN": 46}, "Huang_Rhys_factor": {"HSE06": 41.0, "DD-r²SCAN": 41.0, "HISS": 41.0, "r²SCAN": 40.0}}], "electron_capture": {"reaction": "F_O–N_i(+3) + e⁻ → F_O–N_i(+2)", "centre": "attractive", "energy_released_eV": {"HSE06": 3.84, "DD-r²SCAN": 4.23, "HISS": 4.08, "r²SCAN": 3.54}, "barrier_on_the_curves_eV": {"HSE06": "not found, as the level stops moving", "DD-r²SCAN": "not found, as the level stops moving", "HISS": "not found, as the level stops moving", "r²SCAN": "not found, as the level stops moving"}, "Marcus's_barrier_eV": {"HSE06": 0.46, "DD-r²SCAN": 0.6, "HISS": 0.49, "r²SCAN": 0.39}, "emitted_light_eV": {"HSE06": 1.79, "DD-r²SCAN": 2.12, "HISS": 1.97, "r²SCAN": 1.55}, "its_width_at_0_K_eV": {"HSE06": 0.47, "DD-r²SCAN": 0.48, "HISS": 0.47, "r²SCAN": 0.49}, "absorbed_light_that_frees_the_carrier_eV": {"HSE06": 5.69, "DD-r²SCAN": 6.17, "HISS": 6.11}, "no_cross_section": "The curves give none."}, "hole_capture": {"reaction": "F_O–N_i(+2) + h⁺ → F_O–N_i(+3)", "centre": "repulsive", "energy_released_eV": {"HSE06": 1.88, "DD-r²SCAN": 2.35, "HISS": 2.49, "r²SCAN": 1.05}, "barrier_rests_on_an_extended_curve_in": "r²SCAN", "barrier_on_the_curves_eV": {"HSE06": 0.0, "DD-r²SCAN": 0.03, "HISS": 0.04, "r²SCAN": 0.08}, "Marcus's_barrier_eV": {"HSE06": 0.0, "DD-r²SCAN": 0.01, "HISS": 0.02, "r²SCAN": 0.09}, "emitted_light_eV": {"DD-r²SCAN": 0.41, "HISS": 0.46}, "absorbed_light_that_frees_the_carrier_eV": {"HSE06": 3.93, "DD-r²SCAN": 4.46, "HISS": 4.6, "r²SCAN": 3.04}, "doubts_on_the_cross_section": "A point charge overstates the repulsion of so heavy or weakly screened a carrier.", "direct_multiphonon_cross_section_at_300_K_cm²": {"HSE06": 2.6e-20, "DD-r²SCAN": 1.1e-20, "HISS": 9.5e-21, "r²SCAN": 1.5e-21}, "its_range_among_the_hybrids_in_decades": 0.4, "in_HSE06": {"coupling_eV_per_u½Å": 0.0096, "coupling_taken_at": "F_O–N_i(+3)", "Sommerfeld_factor_at_300_K": 6.9e-06, "coefficient_at_300_K_cm³_per_s": 1.7e-13, "cross_section_cm²": {"150 K": 7.8e-22, "450 K": 1.2e-19}, "its_activation_energy_near_300_K_eV": 0.11}}, "agreement_between_methods": {"the_level_lies": {"in the gap's lower half": "HSE06, DD-r²SCAN, HISS and r²SCAN"}, "the_electron's_capture_is": {"inverted": "HSE06, DD-r²SCAN, HISS and r²SCAN"}, "the_hole's_capture_is": {"inverted": "HSE06, DD-r²SCAN and HISS", "not inverted": "r²SCAN"}, "range_of_λ_among_the_hybrids_as_percent_of_its_mean": 6}, "atoms_in_HSE06": {"orbital_that_takes_the_carrier": "By Löwdin's projections at x = 0.5 and one k-point, which can make like atoms differ, it has 55% on N1 (mostly p), 12% on O1 (mostly p), 11% on O2 (mostly p) and 7% on Hf4 (mostly d), and 1% on the half of the atoms that is furthest from the defect.", "bonds_and_near_distances_that_change_most_Å_from_+3_to_+2": ["Hf4–N1 2.605 → 2.167", "Hf6–N1 3.236 → 2.998", "Hf5–N1 2.965 → 3.156", "Hf7–O1 2.489 → 2.316", "O1–N1 1.340 → 1.477", "Hf5–O2 2.277 → 2.147"], "columns": "atom | place at x = 0, in Å from the defect's middle | move to x = 1, in Å | moments at x = 0 and 1, in μB | Bader charges likewise", "nearest_atoms": ["F1 | -0.07 1.01 0.72 | -0.01 0.02 0.00 | 0.00 0.00 | -0.81 -0.81", "N1 | 0.07 -1.01 -0.72 | 0.39 0.02 0.13 | 0.58 0.00 | 0.22 -0.17", "O1 | 0.37 -0.15 -1.70 | -0.10 -0.04 -0.12 | 0.16 0.00 | -0.87 -0.99", "O2 | 0.70 -2.18 -0.98 | -0.01 -0.15 -0.04 | 0.13 0.00 | -0.88 -0.95", "Hf1 | 1.81 2.02 0.86 | 0.01 0.00 -0.01 | 0.00 0.00 | 2.79 2.79", "Hf2 | -1.24 -0.76 1.29 | 0.05 -0.01 -0.04 | 0.00 0.00 | 2.80 2.79", "Hf3 | -0.88 1.70 -1.34 | 0.01 -0.05 -0.02 | 0.01 0.00 | 2.77 2.78", "O3 | -1.97 -2.21 -0.10 | 0.03 0.02 -0.02 | 0.02 0.00 | -1.39 -1.39", "O4 | -2.26 0.40 -0.34 | 0.01 -0.01 -0.02 | 0.00 0.00 | -1.40 -1.40", "O5 | 0.49 -1.80 1.62 | -0.03 -0.08 0.05 | 0.01 0.00 | -1.34 -1.33", "O6 | 0.95 2.51 -1.06 | 0.01 0.00 0.00 | 0.00 0.00 | -1.36 -1.37", "Hf4 | 2.42 -1.04 -1.85 | -0.14 0.05 0.08 | 0.01 0.00 | 2.75 2.71", "O7 | -0.46 0.01 3.12 | 0.02 0.00 -0.02 | 0.00 0.00 | -1.35 -1.35", "O8 | 0.53 3.45 1.53 | 0.01 0.01 0.00 | 0.00 0.00 | -1.35 -1.35", "Hf5 | -0.93 -3.74 -1.34 | 0.01 0.01 -0.01 | 0.02 0.00 | 2.76 2.76", "Hf6 | 1.71 -3.28 0.92 | -0.01 0.00 -0.03 | 0.01 0.00 | 2.78 2.78", "Hf7 | -0.38 -0.71 -4.00 | 0.00 0.00 0.03 | 0.01 0.00 | 2.77 2.77"]}, "curves_in_HSE06": {"columns": "x | Q in u½Å | the cell's energy in eV above its own minimum, of F_O–N_i(+3) | of F_O–N_i(+2). Brackets mark a point that the curve leaves out, as one charge's electrons are changing their state there or before it, and a dash one that wasn't obtained.", "points": ["-1.11 | -3.96 | 2.609 | (4.226)", "-0.86 | -3.06 | 1.429 | (3.251)", "-0.61 | -2.17 | 0.651 | 2.647", "-0.33 | -1.17 | 0.164 | 2.233", "0.00 | 0.00 | 0.000 | 1.768", "0.25 | 0.89 | 0.081 | 1.254", "0.50 | 1.78 | 0.334 | 0.671", "0.75 | 2.67 | 0.810 | 0.193", "1.00 | 3.55 | 1.561 | 0.000", "1.22 | 4.34 | (2.411) | 0.178", "1.40 | 4.97 | – | 0.615", "1.59 | 5.66 | – | 1.409", "1.79 | 6.38 | – | 2.603"]}, "host_crystal": {"primitive_cell_Å": ["5.1136 0.0000 -0.0068", "0.0000 5.1816 0.0000", "-0.8647 0.0000 5.2237"], "supercell_matrix": [[-1, 2, -1], [1, 2, 1], [2, -1, -1]], "nearest_image_Å": 12.4, "means_over_directions_in_r²SCAN": {"optical_permittivity": 4.55, "static_permittivity": 17.6, "mean_longitudinal_optical_phonon_meV": 83}, "masses_of_one_band_and_valley_in_HSE06": {"electron": {"density_of_states": 1.6, "harmonic_mean": 1.3}, "hole": {"density_of_states": 3.1, "harmonic_mean": 2.7}}}, "notes_on_the_results": {"notes_with_values_in_HSE06_unless_they_name_another_method": ["In the search for starts this pair at +3 and +2 lay above its separated parts at every Fermi level, so there it isn't bound, and would last only while they can't move.", "In HSE06, DD-r²SCAN, HISS and r²SCAN the level stops moving along the line before it reaches the conduction band. An excited state, which an extended curve may follow, or other motions could still take it there, so this doesn't show that electrons are captured slowly."]}, "run_times": ["HSE06 relaxation and search for lower electronic states in our DFT code, 3 runs (145 atoms): 30 to 33 s each on one H100.", "HSE06 in our DFT code: both charges' relaxations, the points of both curves, and the searches for lower electronic states (145 atoms): 211 s on one H100.", "HSE06 relaxation of the perfect supercell, and band edges in the primitive cell, in our DFT code (144 atoms): 19 s on one H200.", "HSE06 electron–phonon couplings with the band edges in our DFT code (145 atoms): 157 s on one H100.", "DD-r²SCAN in our DFT code: both charges' relaxations, the points of both curves, and the searches for lower electronic states (145 atoms): 321 s on one H100.", "DD-r²SCAN relaxation of the perfect supercell, and band edges in the primitive cell, in our DFT code (144 atoms): 26 s on one H200.", "HISS in our DFT code: both charges' relaxations, the points of both curves, and the searches for lower electronic states (145 atoms): 279 s on one H100.", "HISS relaxation of the perfect supercell, and band edges in the primitive cell, in our DFT code (144 atoms): 49 s on one H200.", "r²SCAN in our DFT code: both charges' relaxations, the points of both curves, and the searches for lower electronic states (145 atoms): 1,425 s on 32 vCPUs (AMD EPYC 9755).", "r²SCAN relaxation of the perfect supercell, and band edges in the primitive cell, in our DFT code (144 atoms): 21 s on 32 vCPUs (AMD EPYC)."]}